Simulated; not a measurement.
{"formula": "Cd(HF)(AsF6)2", "space_group": "P2_1/c", "property": "refractive index and optical absorption", "method": {"name": "r²SCAN by independent particles, moved to HSE06's gap, without excitons, local fields, phonons or spin–orbit coupling", "program": "dft", "known_error": "In our tests on 54 crystals with direct gaps over 1.2 eV, it missed the refractive index measured below the gap by 3% on average, while Abbe numbers were about a quarter too high, and absorption near the edge was often only half the measured."}, "notes": ["The onsets rest on HSE06's gap, which is too narrow in such halides, and leave out excitons, which lower a real edge and so take back part of that error. In our tests on five, that gap lay from 1.5 eV under the measured edge of absorption to 0.3 above it.", "The remaining notes are on the crystal's structure and ground state.", "The gap of a halide in r²SCAN is typically 25 to 35% too narrow, by our tests."], "values": {"refractive_index_at_long_wavelengths": 1.42, "electronic_permittivity": 2.01, "refractive_index_at_589_nm": 1.43, "refractive_index_at_589_nm_by_polarisation": {"at 39° from c": 1.42, "along b": 1.42, "at 25° from a": 1.44}, "birefringence_at_long_wavelengths": 0.015, "birefringence_at_589_nm": 0.015, "abbe_number": 91, "onset_of_direct_absorption_at_1_per_μm_eV": 7.51, "onset_above_band_gap_eV": 0.52, "onset_of_direct_absorption_at_10_per_μm_eV": 8.02, "direct_absorption_at_589_nm_per_μm": 0, "efficiency_of_an_ideal_solar_cell_0.5_μm_thick_by_direct_absorption_percent": 0.0}, "structure": {"cell": {"a": 9.411, "b": 9.345, "c": 10.562, "beta": 104.02}, "sites": [["Cd", "4e", 0.2571, 0.1718, 0.0111], ["As", "4e", 0.0036, 0.6252, 0.2986], ["As", "4e", 0.4919, 0.6667, 0.6766], ["H", "4e", 0.1876, 0.036, 0.5941], ["F", "4e", 0.0476, 0.2249, 0.0756], ["F", "4e", 0.0487, 0.5252, 0.176], ["F", "4e", 0.1054, 0.2588, 0.8166], ["F", "4e", 0.1063, 0.5118, 0.4203], ["F", "4e", 0.1485, 0.0214, 0.2054], ["F", "4e", 0.1502, 0.7341, 0.3126], ["F", "4e", 0.2402, 0.0773, 0.5381], ["F", "4e", 0.3452, 0.723, 0.1569], ["F", "4e", 0.3497, 0.0654, 0.8178], ["F", "4e", 0.3896, 0.5407, 0.5676], ["F", "4e", 0.3954, 0.2069, 0.2201], ["F", "4e", 0.4582, 0.5799, 0.807], ["F", "4e", 0.4621, 0.253, 0.9587]], "relaxed_in": "r²SCAN", "starting_structure": "a measured one from the Crystallography Open Database"}, "ground_state": {"method": "r²SCAN", "program": "dft", "energy_above_hull_meV_per_atom": 0, "magnetic_order": "none"}, "notes_on_the_results": {"notes": ["Every transition is moved up by 1.56 eV, which makes the least direct gap 7.01 eV, as in HSE06. The band gap in HSE06 is 6.99 eV, and without phonons nothing is absorbed between the two.", "The transition across r²SCAN's least direct gap, at Γ, is forbidden or nearly so: its Kane energy 2|p|²/m is under 0.01 eV. The first transition at that point whose mean Kane energy is 1 eV or more lies 0.69 eV higher.", "Direct absorption that is under 1 per μm, but can still matter in a thick piece, begins at the least direct gap of 7.01 eV.", "Some polarisation reaches 1 per μm at 7.43 eV, and at 7.56 eV all of them do, a spread of 0.13 eV. The first polarisation lies at 44° from c and the last at 13° from a, 73° apart.", "Up to 14 eV, the mean ε₂, smoothed by 0.1 eV, has peaks of 0.98 at 9.6 eV and 1.7 at 13.1 eV."]}, "run_times": {"this_property": ["HSE06 single point with band energies (68 atoms, 6 k-points, bands at 7 k-points): 2.0 min on 32 vCPUs (Intel Xeon).", "r²SCAN single point with independent-particle optics (68 atoms, 3×3×3 k-mesh, 479 bands, k·p interpolation between the k-points): 1.7 min on 16 vCPUs (Intel Xeon).", "r²SCAN single point with independent-particle optics (68 atoms, 3×3×3 k-mesh, 1 k-point for the optics, 124 empty bands): 56 s on 16 vCPUs (Intel Xeon).", "Together these used 1.8 vCPU-hours."]}}